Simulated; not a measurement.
{"step": "Zr(C2H5)F3* → ZrF3* + C2H5*", "face": "D0₂₃-ZrAl₃(110)", "about": "Part of a network of reactions for the thermal atomic layer deposition of ZrAl3 on itself. The slab was cut from the crystal at rev-vdW-DF2's lattice (a = 4.007, c = 17.296 Å), and is 8.6 Å thick, with its lowest 57% of atoms held and Al outermost. In rev-vdW-DF2 it had the lowest surface energy of 26 endings of 5 low-index faces that aren't polar, each in its smallest cell, at chemical potentials midway between those of the film's equilibria with its two neighbouring solids. In rev-vdW-DF2's tests of this slab with Cl, CO and an adatom, a finer k-mesh than the energies' moved an energy of adsorption by up to 0.03 eV (1.9%), a wider cell (where the site was the same) by 0.01 eV (0.7%), and more held layers by 0.05 eV (3.6%), where the percentages are of those energies' mean size. The film is taken to be this form of the crystal, though it may grow in another, or be amorphous.", "method": "Plane-wave PAW DFT in our DFT code. rev-vdW-DF2 made the structures and vibrations, from starts that learned potentials proposed, and r²SCAN+rVV10, optB88-vdW and RPBE are single points on those structures. optB88-vdW is close kin to rev-vdW-DF2, so their agreement shows little, and RPBE has no dispersion, so it binds large fragments too weakly. A star marks what is adsorbed. Each fragment is alone in its cell on a clean face, where a film that grows is crowded and rough. Energies are electronic, with no zero-point energy unless they say so. The slab is Al66Zr18, with its lowest 48 atoms held, in a cell of 1.47 nm² by 25 Å, with a dipole correction. Its k-mesh is 2×2 shifted for structures and 3×3 shifted for energies, which are extrapolated from a Gaussian smearing of 0.2 eV. Each energy had a search for lower electronic states. rev-vdW-DF2's also tested for a magnet, and the other methods have spin only where it found one. Wavenumbers are with the slab held still, so by the reduced mass the stretch of a bond to one of its atoms is too low, by up to about half where that atom is much the lighter. Reactants and products are each at their lowest found, and apart, from runs that aren't among those timed here. Atoms count as bonded within 1.22 times the sum of their covalent radii plus 0.1 Å, and hollows of different stacking aren't told apart.", "search": "The learned potential PET-MAD began 36 scans and 80 guesses with the bonds half made, and refined the lowest, which it also tried at 24 other places. Another learned potential climbed from 32 copies of the lowest tops. DFT tried 3 of the lowest paths, and a lower one may exist. Moves between sites and conformers are taken to be faster than the step. One calculator jumped between all these structures, which is the likely cause of any warning on its trajectory's energy.", "known_errors": ["Against 15 barriers of small molecules on Ru, Rh, Ir and NiAl, derived from measurements (three are those of functionals that match molecular beams, one of them RPBE), the mean absolute error was 0.41 eV (46% of the mean size) in rev-vdW-DF2, 0.50 (55%) in r²SCAN+rVV10, 0.35 (39%) in optB88-vdW and 0.16 (18%) in RPBE. On average rev-vdW-DF2 put the 7 from the gas 0.56 eV (77%) too low, the 5 splittings on the surface 0.29 eV (31%) too low and the 3 recombinations 0.28 eV (22%) too high. In rev-vdW-DF2, 29 differences between them of over 0.2 eV (0.87 on average) were 58% off, and 86% had the right sign. So rev-vdW-DF2 missed our pass mark (0.2 eV and 25%, with differences under 50% off and 85% right in sign). RPBE met it. Trends between faces are barely tested. No measured case had a halogen, a precursor or a large ligand, or was on Mo or a silicide.", "In all 26 whole reactions that were checked against tabulated enthalpies (of metal halides, carbonyls and RuO₄), all four methods put the way from the gaseous precursor to the film too far uphill, by a mean 1.6 to 1.9 eV a molecule (47% to 57% of the mean size). Their spread doesn't show this error, and how it's shared among the steps is unknown.", "A random 162 steps were searched again on PET-MAD alone, about three times as hard and from another seed. In rev-vdW-DF2 its top was over 0.1 eV lower (about 14% of a typical barrier) in 24, and that much higher in 11. Only 10 of the lower ones were converged saddles that lead to the products, and those were at most 0.5 eV lower.", "As a test of the program alone, VASP made r²SCAN+rVV10 single points on the same structures for 1099 steps of smaller fragments without spin. Its barriers differed from our DFT code's by a mean 0.004 eV (0.6% of their mean size), and by at most 0.03."], "outcome": "The top is a saddle that was converged on DFT's forces, with a negative curvature along its mode. DFT relaxations from its two sides gave the structures before and after it. Those could stop at 0.05 eV/Å, so either may be a shelf and no true minimum.", "top_above_the_reactants_eV": {"rev-vdW-DF2": 0.92, "r²SCAN+rVV10": 1.01, "optB88-vdW": 0.97, "RPBE": 0.74, "range": "0.27 eV, 30% of their mean size (0.09 eV without RPBE)"}, "reaction_energy_eV": {"rev-vdW-DF2": 0.54, "r²SCAN+rVV10": 0.65, "optB88-vdW": 0.52, "RPBE": 0.19, "range": "0.46 eV, 97% of their mean size (0.13 eV without RPBE)", "signs": "agree"}, "rates": {"about": "By transition-state theory, at kT/h over the highest in free energy of the top and the two sides, with no tunnelling, diffusion or count of equivalent paths. Where two fragments meet, a constant is per site, and is to be multiplied by both coverages. The adsorbate's atoms vibrate harmonically on a rigid slab, with imaginary modes and those under 50 cm⁻¹ raised to that, which understates the entropy of what is loosely bound.", "°C": [200, 300, 400], "forward": {"rev-vdW-DF2_zero_point_change_to_the_top_eV": -0.04, "rev-vdW-DF2_prefactor_over_the_top_at_300_°C_per_s": "5.1e+13", "log10_rate_constant_per_s": {"rev-vdW-DF2": [4.3, 6.0, 7.2], "r²SCAN+rVV10": [3.4, 5.2, 6.6], "optB88-vdW": [3.8, 5.6, 6.8], "RPBE": [6.2, 7.6, 8.5], "range": [2.8, 2.4, 1.9], "range_without_RPBE": [0.9, 0.8, 0.6]}}, "backward": {"rev-vdW-DF2_zero_point_change_to_the_top_eV": -0.04, "rev-vdW-DF2_prefactor_over_the_top_at_300_°C_per_s": "2.5e+12", "log10_rate_constant_per_s": {"rev-vdW-DF2": [8.8, 9.5, 9.9], "r²SCAN+rVV10": [9.0, 9.6, 10.1], "optB88-vdW": [8.1, 8.8, 9.4], "RPBE": [6.9, 7.9, 8.6], "range": [2.1, 1.7, 1.5], "range_without_RPBE": [0.9, 0.8, 0.7]}}}, "in_rev-vdW-DF2": {"apart": {"Zr(C2H5)F3*": "Zr to 4 Al and 1 Zr; C to 1 Al; F to 1 Al (×3)", "ZrF3*": "Zr to 5 Al; F to 1 Al (×2)", "C2H5*": "C to 1 Al"}, "along_the_path": {"before": {"eV_against_the_top_on_the_structures_mesh": -0.9, "parting_Zr1–C2_Å": 2.42, "bonded": "Zr to 4 Al and 1 Zr; C to 1 Al; F to 1 Al (×3)"}, "top": {"eV_against_the_top_on_the_structures_mesh": 0.0, "parting_Zr1–C2_Å": 3.88, "bonded": "Zr to 4 Al and 1 Zr; C to 2 Al; F to 1 Al (×2)"}, "after": {"eV_against_the_top_on_the_structures_mesh": -0.38, "parting_Zr1–C2_Å": 4.9, "bonded": "Zr to 4 Al and 1 Zr; C to 1 Al; F to 1 Al (×3)"}}, "at_the_top": {"bonds_to_the_slab_Å": {"Zr1–Zr(s)": [3.0], "Zr1–Al(s)": [3.0, 3.02, 3.26, 3.3], "C2–Al(s)": [2.22, 2.27], "F9–Al(s)": [1.96], "F10–Al(s)": [1.98]}, "own_bonds_Å": {"C2–C5": 1.53, "Zr1–F9": 2.06, "Zr1–F10": 2.04, "Zr1–F11": 1.94}, "bader_charge_e": -1.52, "bader_charges_e": {"Zr1": 1.7, "C2": -0.83, "C5": 0.04, "F9": -0.85, "F10": -0.84, "F11": -0.72}, "work_function_eV": {"clean": 4.21, "with_it": 3.94}, "d_band_centre_of_the_bonded_atoms_when_clean_eV": 1.24, "largest_move_of_a_slab_atom_Å": 0.16, "wavenumbers_cm-1": "128i 56 78 80 86 103 113 133 152 162 174 209 222 249 333 379 446 462 580 843 926 982 1148 1174 1363 1368 1399 1435 2821 2870 2917 2963 2990", "structure_Å": "Zr1 0.00 0.00 1.55; C2 -3.87 -0.24 1.75; H3 -3.69 0.78 2.14; H4 -4.97 -0.30 1.92; C5 -3.16 -1.28 2.64; H6 -3.50 -1.22 3.68; H7 -3.31 -2.30 2.28; H8 -2.07 -1.13 2.67; F9 0.06 -2.06 1.70; F10 2.04 0.00 1.68; F11 -0.90 1.28 2.70; Zr(s) -0.33 0.24 -1.41; Al(s) -0.86 2.75 0.02; Al(s) -2.84 0.70 0.02; Al(s) 2.39 -0.26 -0.25; Al(s) 0.25 -2.44 -0.22; Al(s) -4.78 -1.28 -0.04"}}, "run_times": ["a search for a fragment's poses with the learned potential PET-MAD (95 atoms): 866 s on 16 vCPUs (AMD EPYC).", "a search for a step's saddles with the learned potential PET-MAD (95 atoms): 3,737 s on 16 vCPUs (AMD EPYC).", "rev-vdW-DF2 search for a saddle and its ends in our DFT code, with the learned potential PET-MAD choosing the steps, 3 runs (95 atoms): 508 to 1,504 s each on 16 vCPUs (AMD EPYC, Intel Xeon).", "rev-vdW-DF2 relaxation of a slab in our DFT code (84 atoms): 34 s on 16 vCPUs (Intel Xeon).", "rev-vdW-DF2 single point on a slab in our DFT code, with a search for lower electronic states, 3 runs (84 to 95 atoms): 63 to 272 s each on 16 vCPUs (AMD EPYC, Intel Xeon).", "r²SCAN+rVV10 single point on a slab in our DFT code, with a search for lower electronic states, 2 runs (84 to 95 atoms): 99 to 124 s each on 16 vCPUs (AMD EPYC).", "optB88-vdW single point on a slab in our DFT code, with a search for lower electronic states, 2 runs (84 to 95 atoms): 56 to 83 s each on 16 vCPUs (AMD EPYC, Intel Xeon).", "RPBE single point on a slab in our DFT code, with a search for lower electronic states, 2 runs (84 to 95 atoms): 31 to 32 s each on 16 vCPUs (AMD EPYC).", "searches for saddles and their ends with a learned potential, and not DFT (95 atoms): 14 s on one shared H100.", "rev-vdW-DF2 relaxation of a held top in our DFT code, with the learned potential PET-MAD choosing the steps (95 atoms): 77 s on 16 vCPUs (Intel Xeon).", "rev-vdW-DF2 force constants of an adsorbate by finite differences in our DFT code, 2 runs (95 atoms): 347 to 513 s each on 16 vCPUs (AMD EPYC)."]}